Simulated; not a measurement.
{"formula": "La6Ag2ON", "space_group": "P2_1/c", "property": "electric field gradients and quadrupole couplings", "method": {"name": "r²SCAN+rVV10", "program": "dft", "known_error": "In our tests on 74 crystals, 83 quadrupole couplings of various elements lay typically 10% from the measured ones, and within 25% four times in five, though small ones can be far off."}, "notes": ["The gradients are for atoms at rest. Vzz is the tensor's principal value of largest size. A coupling is the size of eQVzz/h, for the isotope's tabulated quadrupole moment Q (Stone, IAEA, INDC(NDS)-0833, 2021). A site's number counts its element's sites in the structure's order."], "caution": "Some of these results are doubtful; see the notes after them.", "structure": {"cell": {"a": 6.977, "b": 7.268, "c": 12.25, "beta": 124.63}, "sites": [["La", "4e", 0.1717, 0.2179, 0.4562], ["La", "4e", 0.246, 0.7217, 0.4573], ["La", "4e", 0.3457, 0.0189, 0.2529], ["Ag", "4e", 0.2237, 0.0428, 0.7497], ["O", "2a", 0, 0, 0], ["N", "2d", 0.5, 0, 0.5]], "relaxed_in": "r²SCAN+rVV10", "starting_structure": "a calculated one from the Alexandria database"}, "values": {"sites": {"La1": {"Vzz_1e21_V_per_m2": -15.9, "asymmetry": 0.49, "isotope": "139La", "quadrupole_coupling_size_MHz": 79.1, "highest_NQR_line_MHz": 16.5}, "La2": {"Vzz_1e21_V_per_m2": -16.3, "asymmetry": 0.49, "isotope": "139La", "quadrupole_coupling_size_MHz": 81.0, "highest_NQR_line_MHz": 16.9}, "La3": {"Vzz_1e21_V_per_m2": -12.9, "asymmetry": 0.47, "isotope": "139La", "quadrupole_coupling_size_MHz": 64.3, "highest_NQR_line_MHz": 13.5}, "Ag": {"Vzz_1e21_V_per_m2": 1.35, "asymmetry": 0.57}, "O": {"Vzz_1e21_V_per_m2": -0.63, "asymmetry": 0.97, "isotope": "17O", "quadrupole_coupling_size_MHz": 0.392, "highest_NQR_line_MHz": 0.104}, "N": {"Vzz_1e21_V_per_m2": -0.58, "asymmetry": 0.42, "Vzz_axis": "at 19° to its shortest bond (to La)", "isotope": "14N", "quadrupole_coupling_size_MHz": 0.287, "highest_NQR_line_MHz": 0.245}}}, "ground_state": {"method": "r²SCAN+rVV10", "program": "dft", "energy_above_hull_meV_per_atom": 13, "magnetic_order": "none"}, "notes_on_the_results": {"notes": ["By Löwdin's projections, N's p orbital along the axis of Vzz holds 1.38 electrons, and the two across it 1.36 each on average. These counts move charge from anions to cations, so they compare only between sites with like neighbours, and to about 0.03 electron. In our tests an imbalance of under 0.2 electron followed the gradient poorly.", "At La1, La2, La3, Ag and O, a coarser mesh of k-points may change the gradient by up to a quarter, or by 0.04 × 10²¹ V/m² where it is small.", "Where the asymmetry is near 1, Vzz's sign and axis say little."]}, "run_times": {"this_property": ["r²SCAN+rVV10 single point with electric field gradients, 2 runs (20 atoms): 24 s (200 k-points) and 34 s (378 k-points) on 16 vCPUs (AMD EPYC).", "r²SCAN+rVV10 single point (20 atoms, 200 k-points): 38 s on 16 vCPUs (AMD EPYC).", "Together these used 26 vCPU-minutes."]}}